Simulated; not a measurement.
{"molecule": "Nb(vinyl)Cl4", "what": "How tetrachloro(vinyl)niobium ionises, takes up an electron and breaks into ions, in the gas", "formula": "C2H3Cl4Nb", "ligands": {"vinyl": "vinyl"}, "about": "Each species is calculated as one molecule in vacuum, in its lowest form found. Molecules are chosen to fill series, and some have never been made.", "series": ["The ions of NbCl4X, in the gas", "Ions by the loss of X from NbCl4X, in the gas", "Ions by the loss of Cl from NbCl4X, in the gas"], "method": {"program": "PySCF 2.15.1, with density fitting. Our own code converges most of its orbitals, by direct minimisation, moves the atoms, and does some of its sums in a faster order.", "structures": "Relaxed in ωB97X-D3(BJ) and def2-TZVP (def2-SVP on C and H past 12 atoms), with core potentials beyond Kr, and with diffuse s and p functions for an anion. Differences of its forces gave the harmonic vibrations. Hirshfeld's charges and spins rest on spherical, spin-restricted Hartree–Fock atoms in their ground configurations, with fractional fillings.", "search": "A neutral's shapes, conformers and spins were searched with the learned potential OrbMol-v2, and then with DFT. Each ion was relaxed in its likely spins, first in def2-SVP, from the neutral's structure, from forms that the potential proposed and, with up to 8 atoms, from stretched and bent ones. It's the lowest form that any start reached, even if its bonds changed. Other isomers weren't searched for, and may lie lower. For Nb(vinyl)Cl3⁺, a low form with other bonds that the search had passed over was then tried in ωB97M-V. Whatever its spin, such a further form is given only if, with the shared terms, it's over 0.05 eV below the first in ωB97M-V, and below it in another functional too.", "energies": "Differences of single points on those structures, with all electrons and scalar relativity (X2C), in x2c-TZVPPall with diffuse s, p and d functions (on H, x2c-TZVPall with a diffuse s). Each electronic state is the lowest found in ωB97X-D3(BJ), and the other methods start from it. Open shells are unrestricted, and so is a singlet where that was found to lower it. The main method is ωB97M-V, whose VV10 term is added after convergence, and B2GP-PLYP is a double hybrid. Each species has the spin that is lowest in ωB97M-V, unless all three other functionals put another lower. PBE0, and r²SCAN more so, tend to spread a hole or an extra electron too widely, which makes such ions too stable. An anion counts only if it holds its electron, in ωB97M-V and at its own structure, since the energy of one that doesn't depends on the basis.", "CCSD(T)": "On BHandHLYP's determinant of the same state, in x2c-QZVPPall with diffuse s to f functions (on H, x2c-TZVPPall with diffuse s and p). The empty orbitals are cut to the natural ones with fillings over about 10⁻⁴, and MP2 adds the rest. The valence is correlated, with the outer core of groups 1 to 12 and the filled d shell of groups 13 and 14. It isn't extrapolated to a complete basis.", "shared_terms": "Every method's value includes the same spin–orbit shift, from two-component X2C with Boettger's screening, in a split-valence basis, with 30% exact and 70% non-collinear Slater exchange, whose spin part is scaled where a transition metal's spin would otherwise change. In tests that scaling itself lowered a state by up to 0.14 eV (2% of an ionisation energy), and which states had it isn't recorded. The shift can also miss much of a degenerate level's lowering, which matters most in small radicals of heavy metals. Adiabatic values and thresholds are for 0 K, with the same unscaled zero-point energies. Vertical ones have none. An affinity is positive where the anion lies below the neutral.", "neutrals_whose_search_was_refined_in_PBE0-D3(BJ)_in_dft": ["Nb(vinyl)Cl4", "NbCl4", "C2H3"]}, "checks_against_measurements": ["On 24 measured vertical ionisation energies of transition metals' compounds (d⁰ and d¹⁰ halides and oxides, metallocenes and two carbonyls), ωB97M-V is off by a mean of 0.22 eV (2.3%), which passes the limit of 5% that was set beforehand, as do its trends. It had no case like this one, so this counts as unchecked.", "On 23 measured adiabatic ionisation energies of transition metals' compounds (small oxides, carbonyls, Cp compounds and three monofluorides), ωB97M-V is off by a mean of 0.22 eV (2.9%), which passes the limit of 5% that was set beforehand, as do its trends. It had no case like this one, so this counts as unchecked.", "On 36 measured adiabatic electron affinities of transition metals' compounds (mostly oxides and carbonyls, with only two halides), ωB97M-V is off by a mean of 0.20 eV (9.8%), which passes the limit of 12% that was set beforehand, as do its trends. It had no case like this one, so this counts as unchecked.", "On 14 measured vertical detachment energies (two thirds of them of metal halides' closed-shell anions), ωB97M-V is off by a mean of 0.13 eV (2.7%), but that is too few to judge. It gave no value for 1 more. Its mean signed error is -2.0%, and its largest is 0.22 eV. Its differences between related molecules are 17% off, and 5 of the 5 that are clearly not zero have the right sign. The other methods' mean errors are PBE0-D3(BJ) 11.1% on 14, r²SCAN-D4 15.0% on 14, B2GP-PLYP-D3(BJ) 5.4% on 14, CCSD(T) 1.2% on 14.", "On 16 measured thresholds of dissociative ionisation (of halomethanes, three hydrides and three carbonyls), ωB97M-V is off by a mean of 0.25 eV (2.1%), which passes the limit of 3% that was set beforehand, as do its trends. It had no case like this one, so this counts as unchecked.", "Vertical affinities and the other thresholds have no check of their own."], "check_of_the_search": "120 of these molecules, of up to 25 atoms, were drawn at random and calculated again from other starts, with twice the search. Of 63 main-group ones, 59 kept their ionisation energies and adiabatic affinity within 0.05 eV (about 0.5% of an ionisation energy), and in 1 a value changed by over 0.2 eV or only one search found the ion. Of 57 with a transition metal, 54 kept their ionisation energies and adiabatic affinity within 0.05 eV (about 0.5% of an ionisation energy), and in none a value changed by over 0.2 eV or only one search found the ion.", "check_in_a_second_code": "Psi4 1.11 repeated ωB97M-V's single points for 56 small molecules drawn at random, from its own first guess and with no search for the electronic state. Of 99 adiabatic ionisation energies and affinities, 88 agree within 0.02 eV (about 0.2% of an ionisation energy, or 1% of an affinity), and 9 differ by over 0.1 eV. In 8 of those Psi4's total energies are the higher, as they would be if it stopped in a higher state. The median difference is 0.3 meV. ", "doubts": ["Some of these results are doubtful; see the notes after them."], "ionisation": {"vertical_ionisation_energy": {"eV": {"ωB97M-V": 10.18, "PBE0-D3(BJ)": 9.99, "r²SCAN-D4": 9.83, "B2GP-PLYP-D3(BJ)": 10.19, "CCSD(T)": 10.35}, "agreement": "They agree on its sign, and span 0.52 eV (5% of ωB97M-V's).", "of_which_eV": {"spin–orbit": 0.0}}, "adiabatic_ionisation_energy": {"the_ion_is": "rearranged", "eV": {"ωB97M-V": 8.37, "PBE0-D3(BJ)": 8.3, "r²SCAN-D4": 8.42, "B2GP-PLYP-D3(BJ)": 8.56, "CCSD(T)": 8.56}, "agreement": "They agree on its sign, and span 0.26 eV (3% of ωB97M-V's).", "of_which_eV": {"zero-point": 0.04, "spin–orbit": 0.0}}, "the_ion's_relaxation_from_the_neutral's_structure_in_ωB97M-V_eV": -1.86, "the_orbital_that_is_emptied_in_ωB97M-V": {"percent_on": {"C 2p": 74, "Cl 3p": 18, "beyond the free atoms' filled and partly filled shells": 4}, "rms_radius_Å": 1.8, "without_that_electron_it_is_a": "doublet"}, "notes": ["Nb(vinyl)Cl4⁺ has 1 new Nb–C contact at a bonding distance (2.41 Å) and 1 new C–Cl contact at a bonding distance (1.73 Å).", "A spectrum is unlikely to show the adiabatic value, since that form is so unlike the neutral, and a barrier may lie between them.", "In the search's def2-SVP, the lowest form with the neutral's bonds is a doublet 0.6 eV higher, which may not be a minimum."]}, "attachment": {"vertical_electron_affinity": {"eV": {"ωB97M-V": 2.58, "PBE0-D3(BJ)": 2.42, "r²SCAN-D4": 2.21, "B2GP-PLYP-D3(BJ)": 2.3, "CCSD(T)": 2.44}, "agreement": "They agree on its sign, and span 0.37 eV (14% of ωB97M-V's).", "of_which_eV": {"spin–orbit": 0.02}}, "adiabatic_electron_affinity": {"eV": {"ωB97M-V": 3.01, "PBE0-D3(BJ)": 2.79, "r²SCAN-D4": 2.64, "B2GP-PLYP-D3(BJ)": 2.71, "CCSD(T)": 2.86}, "agreement": "They agree on its sign, and span 0.37 eV (12% of ωB97M-V's).", "of_which_eV": {"zero-point": 0.04, "spin–orbit": 0.0}}, "anion's_vertical_detachment_energy": {"eV": {"ωB97M-V": 3.25, "PBE0-D3(BJ)": 3.03, "r²SCAN-D4": 2.79, "B2GP-PLYP-D3(BJ)": 2.92, "CCSD(T)": 3.07}, "agreement": "They agree on its sign, and span 0.46 eV (14% of ωB97M-V's).", "of_which_eV": {"spin–orbit": 0.0}}, "the_ion's_relaxation_from_the_neutral's_structure_in_ωB97M-V_eV": -0.41, "the_extra_electron's_orbital_in_the_relaxed_anion_in_ωB97M-V": {"percent_on": {"Nb 4d": 71, "Cl 3p": 19, "beyond the free atoms' filled and partly filled shells": 5}, "rms_radius_Å": 1.7, "without_that_electron_it_is_a": "singlet"}}, "breaking": {"a_threshold_is": "The least energy that an electron has to bring, for two parts at rest in their lowest forms. An ion can appear later than that, since no barrier or rate of breaking is calculated, and attachment happens only at the molecule's resonances, which aren't calculated either. A negative threshold means that the step gives out energy. To break a bond into neutrals or an ion pair, an electron usually has to excite the molecule first, which can take several eV more than the energy given. Only the breaks that are listed were calculated, and another, such as one within a ligand or the loss of H2 or HX, may need less.", "breaks": [{"parts": [{"species": "NbCl4", "name": "niobium tetrachloride", "spins": {"NbCl4": "doublet", "NbCl4⁺": "singlet", "NbCl4⁻": "triplet"}, "in_ωB97M-V_eV": {"adiabatic ionisation energy": 7.92, "adiabatic electron affinity": 2.69}}, {"species": "C2H3", "name": "vinyl radical", "spins": {"C2H3": "doublet", "C2H3⁺": "singlet", "C2H3⁻": "singlet"}, "in_ωB97M-V_eV": {"adiabatic ionisation energy": 8.45, "adiabatic electron affinity": 0.7}}], "thresholds": [{"bond dissociation energy at 0 K": "Nb(vinyl)Cl4 → NbCl4 + C2H3", "eV": {"ωB97M-V": 1.9, "PBE0-D3(BJ)": 1.97, "r²SCAN-D4": 2.0, "B2GP-PLYP-D3(BJ)": 2.17, "CCSD(T)": 2.07}, "agreement": "They agree on its sign, and span 0.27 eV (14% of ωB97M-V's).", "of_which_eV": {"zero-point": -0.16, "spin–orbit": 0.0}}, {"dissociative ionisation": "e⁻ + Nb(vinyl)Cl4 → NbCl4⁺ + C2H3 + 2 e⁻", "eV": {"ωB97M-V": 9.82, "PBE0-D3(BJ)": 9.74, "r²SCAN-D4": 9.59, "B2GP-PLYP-D3(BJ)": 9.79, "CCSD(T)": 9.81}, "agreement": "They agree on its sign, and span 0.23 eV (2% of ωB97M-V's).", "of_which_eV": {"zero-point": -0.13, "spin–orbit": 0.0}, "dissociation_energy_of_Nb(vinyl)Cl4⁺_into_these_in_ωB97M-V_eV": 1.45}, {"dissociative ionisation": "e⁻ + Nb(vinyl)Cl4 → NbCl4 + C2H3⁺ + 2 e⁻", "eV": {"ωB97M-V": 10.35, "PBE0-D3(BJ)": 10.67, "r²SCAN-D4": 10.75, "B2GP-PLYP-D3(BJ)": 10.74, "CCSD(T)": 10.69}, "agreement": "They agree on its sign, and span 0.40 eV (4% of ωB97M-V's).", "of_which_eV": {"zero-point": -0.21, "spin–orbit": 0.0}, "dissociation_energy_of_Nb(vinyl)Cl4⁺_into_these_in_ωB97M-V_eV": 1.98}, {"dissociative attachment": "e⁻ + Nb(vinyl)Cl4 → NbCl4⁻ + C2H3", "eV": {"ωB97M-V": -0.79, "PBE0-D3(BJ)": -0.58, "r²SCAN-D4": -0.43, "B2GP-PLYP-D3(BJ)": -0.33, "CCSD(T)": -0.51}, "agreement": "They agree on its sign, and span 0.46 eV (58% of ωB97M-V's).", "of_which_eV": {"zero-point": -0.18, "spin–orbit": 0.0}, "dissociation_energy_of_Nb(vinyl)Cl4⁻_into_these_in_ωB97M-V_eV": 2.22}, {"dissociative attachment": "e⁻ + Nb(vinyl)Cl4 → NbCl4 + C2H3⁻", "eV": {"ωB97M-V": 1.2, "PBE0-D3(BJ)": 1.45, "r²SCAN-D4": 1.54, "B2GP-PLYP-D3(BJ)": 1.57, "CCSD(T)": 1.4}, "agreement": "They agree on its sign, and span 0.37 eV (31% of ωB97M-V's).", "of_which_eV": {"zero-point": -0.18, "spin–orbit": 0.0}, "dissociation_energy_of_Nb(vinyl)Cl4⁻_into_these_in_ωB97M-V_eV": 4.21}, {"ion pair": "e⁻ + Nb(vinyl)Cl4 → NbCl4⁻ + C2H3⁺ + e⁻", "eV": {"ωB97M-V": 7.66, "PBE0-D3(BJ)": 8.12, "r²SCAN-D4": 8.33, "B2GP-PLYP-D3(BJ)": 8.24, "CCSD(T)": 8.12}, "agreement": "They agree on its sign, and span 0.67 eV (9% of ωB97M-V's).", "of_which_eV": {"zero-point": -0.23, "spin–orbit": 0.0}}]}, {"parts": [{"species": "Nb(vinyl)Cl3", "name": "trichloro(vinyl)niobium", "spins": {"Nb(vinyl)Cl3": "doublet", "Nb(vinyl)Cl3⁺": "singlet", "Nb(vinyl)Cl3⁻": "triplet"}, "in_ωB97M-V_eV": {"adiabatic ionisation energy, to Nb(vinyl)Cl3⁺ (rearranged)": 7.39, "adiabatic electron affinity": 2.31}, "notes": ["Nb(vinyl)Cl3⁺ has 1 new Nb–C contact at a bonding distance (2.47 Å).", "In ωB97M-V a singlet form of Nb(vinyl)Cl3⁺ with the neutral's bonds lies 0.09 eV higher at 0 K, and gives an ionisation energy of 7.49 eV."]}, {"species": "Cl", "name": "chlorine atom", "spins": {"Cl": "doublet", "Cl⁺": "triplet", "Cl⁻": "singlet"}, "in_ωB97M-V_eV": {"adiabatic ionisation energy": 12.99, "adiabatic electron affinity": 3.59}}], "thresholds": [{"bond dissociation energy at 0 K": "Nb(vinyl)Cl4 → Nb(vinyl)Cl3 + Cl", "eV": {"ωB97M-V": 2.99, "PBE0-D3(BJ)": 3.11, "r²SCAN-D4": 3.32, "B2GP-PLYP-D3(BJ)": 3.22, "CCSD(T)": 3.13}, "agreement": "They agree on its sign, and span 0.33 eV (11% of ωB97M-V's).", "of_which_eV": {"zero-point": -0.07, "spin–orbit": -0.04}}, {"dissociative ionisation": "e⁻ + Nb(vinyl)Cl4 → Nb(vinyl)Cl3⁺ (rearranged) + Cl + 2 e⁻", "eV": {"ωB97M-V": 10.38, "PBE0-D3(BJ)": 10.4, "r²SCAN-D4": 10.46, "B2GP-PLYP-D3(BJ)": 10.39, "CCSD(T)": 10.42}, "agreement": "They agree on its sign, and span 0.08 eV (1% of ωB97M-V's).", "of_which_eV": {"zero-point": -0.05, "spin–orbit": -0.04}, "dissociation_energy_of_Nb(vinyl)Cl4⁺_into_these_in_ωB97M-V_eV": 2.01}, {"dissociative ionisation": "e⁻ + Nb(vinyl)Cl4 → Nb(vinyl)Cl3 + Cl⁺ + 2 e⁻", "eV": {"ωB97M-V": 15.98, "PBE0-D3(BJ)": 16.08, "r²SCAN-D4": 16.35, "B2GP-PLYP-D3(BJ)": 16.11, "CCSD(T)": 16.04}, "agreement": "They agree on its sign, and span 0.37 eV (2% of ωB97M-V's).", "of_which_eV": {"zero-point": -0.07, "spin–orbit": -0.01}, "dissociation_energy_of_Nb(vinyl)Cl4⁺_into_these_in_ωB97M-V_eV": 7.61}, {"dissociative attachment": "e⁻ + Nb(vinyl)Cl4 → Nb(vinyl)Cl3⁻ + Cl", "eV": {"ωB97M-V": 0.68, "PBE0-D3(BJ)": 0.89, "r²SCAN-D4": 1.15, "B2GP-PLYP-D3(BJ)": 1.1, "CCSD(T)": 0.9}, "agreement": "They agree on its sign, and span 0.47 eV (69% of ωB97M-V's).", "of_which_eV": {"zero-point": -0.1, "spin–orbit": -0.04}, "dissociation_energy_of_Nb(vinyl)Cl4⁻_into_these_in_ωB97M-V_eV": 3.69}, {"dissociative attachment": "e⁻ + Nb(vinyl)Cl4 → Nb(vinyl)Cl3 + Cl⁻", "eV": {"ωB97M-V": -0.6, "PBE0-D3(BJ)": -0.41, "r²SCAN-D4": -0.25, "B2GP-PLYP-D3(BJ)": -0.29, "CCSD(T)": -0.39}, "agreement": "They agree on its sign, and span 0.35 eV (58% of ωB97M-V's).", "of_which_eV": {"zero-point": -0.07, "spin–orbit": 0.0}, "dissociation_energy_of_Nb(vinyl)Cl4⁻_into_these_in_ωB97M-V_eV": 2.42}, {"ion pair": "e⁻ + Nb(vinyl)Cl4 → Nb(vinyl)Cl3⁺ (rearranged) + Cl⁻ + e⁻", "eV": {"ωB97M-V": 6.8, "PBE0-D3(BJ)": 6.88, "r²SCAN-D4": 6.88, "B2GP-PLYP-D3(BJ)": 6.89, "CCSD(T)": 6.9}, "agreement": "They agree on its sign, and span 0.10 eV (1% of ωB97M-V's).", "of_which_eV": {"zero-point": -0.05, "spin–orbit": 0.0}}]}], "notes": ["In ωB97M-V the lowest dissociative ionisation here is e⁻ + Nb(vinyl)Cl4 → NbCl4⁺ + C2H3 + 2 e⁻, at 9.82 eV. It's the lowest in the other methods too.", "In ωB97M-V the lowest dissociative attachment here is e⁻ + Nb(vinyl)Cl4 → NbCl4⁻ + C2H3, at -0.79 eV. It's the lowest in the other methods too."]}, "structures": [{"species": "Nb(vinyl)Cl4", "spin": "singlet", "in_ωB97X-D3(BJ)": {"parts": [{"part": "Nb", "count": 1, "Hirshfeld_charge_e": 0.75}, {"part": "vinyl", "count": 1, "distances_Å": {"Nb–C": 2.115}, "Hirshfeld_charge_e": -0.12}, {"part": "Cl", "count": 2, "distances_Å": {"Nb–Cl": 2.262}, "Hirshfeld_charge_e": -0.15}, {"part": "Cl", "count": 2, "distances_Å": {"Nb–Cl": 2.307}, "Hirshfeld_charge_e": -0.17}], "angles_degrees": {"C–Nb–Cl": [82, 86, 118, 120], "Cl–Nb–Cl": [93, 122, 167]}, "zero_point_energy_eV": 1.298, "atoms_Å": "Nb 0.000 0.000 0.000; C -0.321 0.887 -2.883; C 0.297 0.014 -2.094; H -0.874 1.738 -2.496; H -0.306 0.777 -3.965; H 0.827 -0.830 -2.528; Cl -2.070 0.452 0.793; Cl -0.498 -2.213 -0.420; Cl 1.715 -0.539 1.370; Cl 0.601 2.219 -0.077"}}, {"species": "Nb(vinyl)Cl4⁺", "spin": "doublet", "⟨S²⟩_in_ωB97M-V": 0.75, "starts_relaxed": {"by the learned potential": 27, "by DFT": 4}, "in_ωB97X-D3(BJ)": {"parts": [{"part": "Nb", "count": 1, "Hirshfeld_charge_e": 0.73, "Hirshfeld_spin": 0.58}, {"part": "vinyl", "count": 1, "distances_Å": {"Nb–C": 2.339}, "Hirshfeld_charge_e": 0.24, "Hirshfeld_spin": 0.19}, {"part": "Cl", "count": 1, "distances_Å": {"Nb–Cl": 2.22}, "Hirshfeld_charge_e": -0.04, "Hirshfeld_spin": 0.04}, {"part": "Cl", "count": 1, "distances_Å": {"Nb–Cl": 2.67}, "Hirshfeld_charge_e": 0.2, "Hirshfeld_spin": 0.04}, {"part": "Cl", "count": 1, "distances_Å": {"Nb–Cl": 2.229}, "Hirshfeld_charge_e": -0.07, "Hirshfeld_spin": 0.04}, {"part": "Cl", "count": 1, "distances_Å": {"Nb–Cl": 2.229}, "Hirshfeld_charge_e": -0.06, "Hirshfeld_spin": 0.1}], "angles_degrees": {"C–Nb–Cl": [40, 91, 114, 124], "Cl–Nb–Cl": [86, 93, 104, 109, 112, 150]}, "zero_point_energy_eV": 1.338, "atoms_Å": "Nb 0.000 0.000 0.000; C -1.169 -0.339 -2.084; C 0.141 -0.689 -2.231; H -1.911 -1.048 -1.719; H -1.527 0.579 -2.537; H 0.892 -0.168 -2.810; Cl -1.323 1.750 0.338; Cl 0.665 -2.142 -1.448; Cl -0.227 -1.403 1.717; Cl 2.049 0.870 -0.114"}}, {"species": "Nb(vinyl)Cl4⁻", "spin": "doublet", "⟨S²⟩_in_ωB97M-V": 0.75, "starts_relaxed": {"by the learned potential": 27, "by DFT": 2}, "in_ωB97X-D3(BJ)": {"parts": [{"part": "Nb", "count": 1, "Hirshfeld_charge_e": 0.58, "Hirshfeld_spin": 0.8}, {"part": "vinyl", "count": 1, "distances_Å": {"Nb–C": 2.119}, "Hirshfeld_charge_e": -0.3, "Hirshfeld_spin": 0.05}, {"part": "Cl", "count": 2, "distances_Å": {"Nb–Cl": 2.332}, "Hirshfeld_charge_e": -0.28, "Hirshfeld_spin": 0.0}, {"part": "Cl", "count": 2, "distances_Å": {"Nb–Cl": 2.415}, "Hirshfeld_charge_e": -0.36, "Hirshfeld_spin": 0.06}], "angles_degrees": {"C–Nb–Cl": [87, 92, 112, 115], "Cl–Nb–Cl": [90, 91, 133, 178]}, "zero_point_energy_eV": 1.261, "atoms_Å": "Nb 0.000 0.000 0.000; C -0.187 0.951 -2.882; C 0.278 -0.026 -2.101; H -0.550 1.888 -2.469; H -0.232 0.853 -3.968; H 0.629 -0.942 -2.579; Cl -2.190 0.399 0.695; Cl -0.437 -2.369 -0.171; Cl 1.975 -0.464 1.153; Cl 0.485 2.361 0.099"}}], "notes_on_the_results": {"doubts": ["ωB97M-V is 0.46 eV from CCSD(T) for e⁻ + Nb(vinyl)Cl4 → NbCl4⁻ + C2H3⁺ + e⁻, so the main value is unsure.", "CCSD(T) is unsure, since its triples move it by 0.68 eV for e⁻ + Nb(vinyl)Cl4 → NbCl4⁻ + C2H3⁺ + e⁻ (and over 0.6 eV for 2 more thresholds)."]}, "run_times": ["ωB97X-D3(BJ) relaxations of a neutral species, with its vibrations, and its single points in four functionals and with spin–orbit coupling, and its ions at that structure, its Hartree–Fock orbitals and its dipole in small fields, in PySCF, 3 runs (5 to 10 atoms): 630 to 1,768 s each on 8 vCPUs (AMD EPYC, Intel Xeon).", "CCSD(T) in a quadruple-zeta basis, in PySCF, 6 runs (10 atoms): 976 to 12,701 s each on 32 vCPUs (AMD EPYC, Intel Xeon).", "search over the ions' shapes, conformers and spins, with the learned potential OrbMol-v2, 4 runs (5 to 10 atoms): 20 to 48 s each on 4 vCPUs (AMD EPYC).", "ωB97X-D3(BJ) relaxations of a cation, with its vibrations, and its single points in four functionals and with spin–orbit coupling, in PySCF, 3 runs (5 to 10 atoms): 437 to 2,713 s each on 8 vCPUs (AMD EPYC).", "ωB97X-D3(BJ) relaxations of an anion, with its vibrations, and its single points in four functionals and with spin–orbit coupling, in PySCF, 3 runs (5 to 10 atoms): 1,121 to 1,917 s each on 8 vCPUs (AMD EPYC).", "CCSD(T) in a quadruple-zeta basis, in PySCF, 12 runs (5 to 9 atoms): 268 to 6,727 s each on 16 vCPUs (AMD EPYC, Intel Xeon).", "ωB97X-D3(BJ) relaxations of a neutral species, with its vibrations, and its single points in four functionals and with spin–orbit coupling, and its ions at that structure, its Hartree–Fock orbitals and its dipole in small fields, in PySCF, 2 runs (1 to 5 atoms): 20 to 86 s each on 4 vCPUs (AMD EPYC).", "CCSD(T) in a quadruple-zeta basis, in PySCF, 6 runs (1 to 5 atoms): 6 to 20 s each on 4 vCPUs (AMD EPYC).", "ωB97X-D3(BJ) relaxations of a cation, with its vibrations, and its single points in four functionals and with spin–orbit coupling, in PySCF, 3 runs (1 to 9 atoms): 14 to 420 s each on 4 vCPUs (AMD EPYC).", "ωB97X-D3(BJ) relaxations of an anion, with its vibrations, and its single points in four functionals and with spin–orbit coupling, in PySCF, 2 runs (1 to 5 atoms): 13 to 56 s each on 4 vCPUs (AMD EPYC).", "search over shapes, conformers and spins, with the learned potential OrbMol-v2 (9 atoms): 23 s on 4 vCPUs (AMD EPYC)."]}